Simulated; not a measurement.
{"formula": "La2Au4SnBi", "space_group": "P-3m1", "property": "Mössbauer parameters", "of": {"nucleus": "197Au"}, "method": {"name": "r²SCAN", "program": "dft", "known_error": "Those of linear gold(I) were 11 to 38% too small, and those of square-planar gold(III) up to 1.9 mm/s off, most of all where the measured one is near zero."}, "notes": ["Spin–orbit coupling is left out, which can move the gradients at and beside Au, Sn and Bi. In our tests it moved some heavy elements' by next to nothing, and Bi's in Bi₂Se₃ by over half.", "The line was fitted to shifts from −1.47 to +2.45 mm/s, so one outside that range may be further off."], "structure": {"cell": {"a": 4.846, "c": 9.748}, "sites": [["La", "2d", "1/3", "2/3", 0.2497], ["Au", "2d", "1/3", "2/3", 0.614], ["Au", "2d", "1/3", "2/3", 0.9085], ["Sn", "1a", 0, 0, 0], ["Bi", "1b", 0, 0, 0.5]], "relaxed_in": "r²SCAN", "starting_structure": "a calculated one from the Open Quantum Materials Database"}, "values": {"sites": {"Au1": {"isomer_shift_mm_per_s": null, "quadrupole_splitting_mm_per_s": -0.91, "Vzz_1e21_V_per_m2": -8.57, "asymmetry": 0, "Vzz_axis": "along c (towards a neighbouring Au)"}, "Au2": {"isomer_shift_mm_per_s": null, "quadrupole_splitting_mm_per_s": -0.43, "Vzz_1e21_V_per_m2": -4.01, "asymmetry": 0, "Vzz_axis": "along c (towards a neighbouring Au)"}}}, "ground_state": {"method": "r²SCAN", "program": "dft", "energy_above_hull_meV_per_atom": 14, "magnetic_order": "none"}, "notes_on_the_results": {"notes": ["The parameters are for atoms at rest. Velocities are for the γ ray of 77.3 keV. The splitting has the sign of eQVzz, for the ground level's tabulated quadrupole moment Q of +547 mb (Stone, IAEA, INDC(NDS)-0833, 2021). A site's number counts its element's sites in the structure's order.", "At Au1 the isomer shift comes out as +5.04 mm/s.", "At Au2 the isomer shift comes out as +3.93 mm/s.", "By Löwdin's projections in the DFT code, Au1's d orbitals hold 9.65 electrons, and dxy + dx²−y² − (dxz + dyz)/2 − dz² is −0.02, with z along the axis of Vzz; Au2's d orbitals hold 9.64 electrons, and dxy + dx²−y² − (dxz + dyz)/2 − dz² is −0.02, with z along the axis of Vzz. These counts move charge from anions to cations, so they compare only between sites with like neighbours, and to about 0.03 electron. A positive imbalance makes Vzz more positive, but uneven p orbitals, which aren't counted, often outweigh it.", "The isomer shift is against a source in Pt, from the density at the nucleus by a straight line that is fitted to the measured shifts of 12 sites. It misses those by nearly a fifth of their range, so the shift isn't given as a value."]}, "run_times": {"this_property": ["r²SCAN single point with electric field gradients (8 atoms, 2,601 k-points): 3.1 min on 4 vCPUs (Intel Xeon).", "r²SCAN single point with electric field gradients on a coarser k-mesh as a check (8 atoms, 1,125 k-points): 44 s on 4 vCPUs (Intel Xeon).", "r²SCAN single point (8 atoms, 500 k-points): 26 s on 4 vCPUs (AMD EPYC).", "Together these used 17 vCPU-minutes."]}}